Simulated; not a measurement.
{"formula": "TbZrSb", "space_group": "I4/mmm", "property": "relaxed structure and formation energy", "method": {"name": "r²SCAN+rVV10", "program": "our DFT code", "known_error": "On compounds with a large volume per atom in our tests, it missed measured formation enthalpies by 0.06 eV per atom and volumes by 1.7% on average. Its competing phases and elements may have used one too. Put on one zero, their energies agreed within 0.13 meV per atom in nine of ten, but about one magnetic run in fifty ended in another state."}, "notes": ["A learned potential took the relaxation's first steps, and DFT finished it. No distortion of lower symmetry was looked for, except any that an order of spins or orbitals brings, so the crystal may be unstable against one.", "The values with spin–orbit coupling rest on a further run, with no atom moved. All the others leave it out. The coupling's change in the states at the Fermi level is from a coarse mesh of k-points, which in our tests left it up to 0.06 per eV per atom off.", "The hull is built from a list of measured and predicted phases of these elements, in the same method. Most of those were relaxed by a learned potential and then loosely by DFT, which in a few left the potential's cell as it was.", "The states at the Fermi level are averaged over about 0.1 eV.", "Our list of phases has no other structure of this formula, so none was compared.", "Tb is calculated as trivalent, with its 4f electrons held in the core, so their moment and levels are left out. Its PAW file is pslibrary's, regenerated with an added f projector that was set by agreement with VASP.", "Holding 4f in the core leaves false steps in formation energy from one lanthanide to the next. The energy above the hull mostly cancels these steps. A frozen 4f shell overstates the lanthanides' contraction. In our r²SCAN tests against measured cells, insulators' volumes were typically 2% too large with Pr or Nd and 1 to 2% too small with Dy to Tm, against 0.5% too large with Y, La or Lu.", "Its values with spin–orbit coupling are our DFT code's without it, plus the changes that VASP finds in r²SCAN, since our DFT code can't add it with our PAW files that hold 4f electrons in the core."], "structure": {"cell": {"a": 4.258, "c": 16.629}, "sites": [["Tb", "4e", 0, 0, 0.177], ["Zr", "4c", 0, 0.5, 0], ["Sb", "4e", 0, 0, 0.3675]], "relaxed_in": "r²SCAN+rVV10", "before_relaxation": {"source": "a calculated one from the Materials Project", "space_group": "I4/mmm", "cell": {"a": 4.28, "c": 16.67}, "sites": [["Tb", "4e", 0, 0, 0.1764], ["Zr", "4c", 0, 0.5, 0], ["Sb", "4e", 0, 0, 0.3674]]}}, "values": {"formation_energy_eV_per_atom": -0.965, "energy_above_hull_meV_per_atom": 0, "band_gap_eV": 0.0, "states_at_fermi_level_per_eV_per_atom": 0.94, "unenhanced_sommerfeld_coefficient_mJ_per_K2_per_mol_of_atoms": 2.2, "density_g_per_cm3": 8.19, "volume_Å3_per_atom": 25.13, "magnetic_order_without_4f_moments": "none", "formation_energy_with_spin_orbit_eV_per_atom": -0.962, "band_gap_with_spin_orbit_eV": 0.0, "states_at_fermi_level_with_spin_orbit_per_eV_per_atom": 0.94, "dimensions_of_bonding": 3, "is_polar": false, "nearest_neighbours_Å": {"Zr–Zr": 3.01, "Zr–Sb": 3.06, "Tb–Sb": 3.1}, "neighbours": {"Tb": "5 Sb (4 at 3.10 and 1 at 3.17 Å), 4 Zr at 3.63 Å and 4 Tb at 3.87 Å", "Zr": "4 Zr at 3.01 Å, 4 Sb at 3.06 Å and 4 Tb at 3.63 Å [distorted cuboctahedron]", "Sb": "4 Zr at 3.06 Å and 5 Tb (4 at 3.10 and 1 at 3.17 Å)"}, "lowest_mixture_of_other_formulas": [{"formula": "TbSb", "space_group": "Fm-3m", "share_of_atoms": 0.667, "formation_energy_eV_per_atom": -1.412, "structure_is_from": "the Materials Project"}, {"formula": "Zr", "share_of_atoms": 0.333}], "energy_above_that_mixture_meV_per_atom": -24}, "measured": ["The measured magnetic order is ferromagnetic, at 2 K, by neutron diffraction (Morozkin et al., Journal of Alloys and Compounds, 2004). The calculation holds the 4f electrons of Tb in the core, and so leaves out their moments.", "The measured Curie temperature is 65 K, by neutron diffraction (Morozkin et al., Journal of Alloys and Compounds, 2004). The calculation holds the 4f electrons of Tb in the core, and so leaves out their moments.", "A real order can be non-collinear, or repeat over a longer distance than any of the few arrangements that are calculated."], "notes_on_the_results": {"notes": ["The formation energy is relative to hcp Tb (taken without spin, though weak 5d moments would lower it by about 20 meV per atom), ω-Zr (lower in r²SCAN+rVV10 than its usual form) and rhombohedral Sb.", "The relaxed crystal is itself among the listed phases, one from the Materials Project, and the Materials Project or the COD lists a sample in its space group.", "Weak moments appear on a coarse mesh of k-points, but not on the finest."]}, "run_times": {"relaxation_and_ground_state": ["Our DFT code, r²SCAN+rVV10 single point, 15 runs: from 6 s (6 atoms, 243 k-points, light settings) to 81 s (6 atoms, 576 k-points, spin-polarised) on 4 vCPUs (AMD EPYC), summing to 4.9 min.", "Our DFT code, r²SCAN+rVV10 single point, 3 runs (12 atoms, spin-polarised, light settings): from 17 s (128 k-points) to 30 s (144 k-points) on 16 vCPUs (AMD EPYC), summing to 75 s.", "Our DFT code, r²SCAN+rVV10 relaxation (6 atoms, 243 k-points, spin-polarised, 4 steps): 34 s on 16 vCPUs (AMD EPYC).", "Our DFT code, r²SCAN+rVV10 single point (6 atoms, 576 k-points, spin-polarised): 83 s on 4 vCPUs (AMD EPYC).", "Our DFT code, r²SCAN+rVV10 single point with band energies (6 atoms, 400 k-points, bands at 157 k-points): 6 s on 16 vCPUs (AMD EPYC)."]}}